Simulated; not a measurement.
{"formula": "MgRhPdCu", "space_group": "F-43m", "property": "Bader charges", "method": {"name": "r²SCAN, with Bader's analysis of the density", "program": "our DFT code", "known_error": "In our tests on over 100 crystals, our DFT code's and VASP's mean charges of an element differed by 0.01 e in the median, and by about 0.3 e at most, in perchlorates, where our DFT code's match a calculation with all the electrons."}, "notes": ["A Bader charge is not an oxidation state: in a salt it's usually smaller, and in an alloy it also counts how the atoms share the space.", "Our own script averages the atoms' charges, and gives any maximum of the density on a bond between two like atoms of a non-metal or metalloid to those atoms.", "Electrons between the atoms, as in an electride, count as an atom's unless the density has a maximum there."], "values": {"mean_charges_e": {"Mg": 1.59, "Rh": -0.85, "Pd": -0.82, "Cu": 0.08}, "mean_basin_volumes_Å3": {"Mg": 5.0, "Rh": 19.6, "Pd": 19.1, "Cu": 12.0}}, "structure": {"cell": {"a": 6.062}, "sites": [["Mg", "4a", 0, 0, 0], ["Rh", "4c", 0.25, 0.25, 0.25], ["Pd", "4d", 0.75, 0.75, 0.75], ["Cu", "4b", 0.5, 0.5, 0.5]], "relaxed_in": "r²SCAN", "starting_structure": "a calculated one from the Alexandria database"}, "ground_state": {"method": "r²SCAN", "program": "our DFT code", "energy_above_hull_meV_per_atom": 91, "magnetic_order": "none"}, "run_times": {"this_property": ["Our DFT code, r²SCAN single point with Bader charges (4 atoms, 16×16×16 k-mesh): 20 s on 4 vCPUs (Intel Xeon)."]}}